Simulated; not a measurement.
{"formula": "CaPt2B", "space_group": "P6_222", "property": "electric field gradients and quadrupole couplings", "method": {"name": "r²SCAN", "program": "dft", "known_error": "These runs use's own PAW data, which differ from the ground state's."}, "notes": ["The gradients are for atoms at rest. Vzz is the tensor's principal value of largest size. A coupling is the size of eQVzz/h, for the isotope's tabulated quadrupole moment Q (Stone, IAEA, INDC(NDS)-0833, 2021).", "Spin–orbit coupling is left out, which can move the gradients at and beside Pt. In our tests it moved some heavy elements' by next to nothing, and Bi's in Bi₂Se₃ by over half.", "We haven't compared a gradient at Pt with measurement, so the known error doesn't cover it."], "caution": "Some of these results are doubtful; see the notes after them.", "structure": {"cell": {"a": 5.491, "c": 7.472}, "sites": [["Ca", "3c", 0.5, 0, 0], ["Pt", "6i", 0.1462, 0.2924, 0], ["B", "3d", 0.5, 0, 0.5]], "relaxed_in": "r²SCAN", "starting_structure": "a calculated one, made by putting other elements into a structure from the Materials Project or the Crystallography Open Database and relaxing it with the learned potential PET-OMat"}, "values": {"sites": {"Ca": {"Vzz_1e21_V_per_m2": 1.19, "asymmetry": 0.86, "isotope": "43Ca", "quadrupole_coupling_size_MHz": 1.17, "highest_NQR_line_MHz": 0.231}, "Pt": {"Vzz_1e21_V_per_m2": 25.0, "asymmetry": 0.82, "Vzz_axis": "at 76° to its shortest bond (to B)"}, "B": {"Vzz_1e21_V_per_m2": -1.0, "asymmetry": 0.78, "isotope": "11B", "quadrupole_coupling_size_MHz": 0.984, "highest_NQR_line_MHz": 0.54}}}, "ground_state": {"method": "r²SCAN", "program": "dft", "energy_above_hull_meV_per_atom": 0, "magnetic_order": "none"}, "notes_on_the_results": {"notes": ["By Löwdin's projections in the DFT code, Pt's d orbitals hold 8.94 electrons, and dxy + dx²−y² − (dxz + dyz)/2 − dz² is −0.25, with z along the axis of Vzz. These counts move charge from anions to cations, so they compare only between sites with like neighbours, and to about 0.03 electron. A positive imbalance makes Vzz more positive, but uneven p orbitals, which aren't counted, often outweigh it.", "The gradient at Pt is what is left of large parts that cancel.", "At Ca and B, a coarser mesh of k-points may change the gradient by up to a quarter, or by 0.04 × 10²¹ V/m² where it is small.", "Where the asymmetry is near 1, Vzz's sign and axis say little."]}, "run_times": {"this_property": ["r²SCAN single point with electric field gradients (12 atoms, 1,296 k-points): 1.7 min on 4 vCPUs (Intel Xeon).", "r²SCAN single point with electric field gradients on a coarser k-mesh as a check (12 atoms, 567 k-points): 20 s on 4 vCPUs (Intel Xeon).", "r²SCAN single point (12 atoms, 567 k-points): 34 s on 4 vCPUs (AMD EPYC).", "Together these used 10 vCPU-minutes."]}}